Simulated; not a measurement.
{"property": "how strain changes a hop's barrier", "host": "wurtzite GaN", "formula": "GaN", "defect": "an interstitial Co", "symbol": "Co_i", "method": "Plane-wave PAW DFT, in a supercell of 156 sites with one k-point away from Γ, Gaussian smearing of 0.01 eV and no symmetry, at 0 K and without vibrations, dispersion or spin–orbit coupling. The starts are the lowest form and the highest saddle of the lowest path for long-range travel that a search with elastic bands had found in r²SCAN, without strain and with an older build. r²SCAN relaxed the atoms to 0.005 eV/Å without strain, and to 0.01 at each strain of the series. The saddle, to twice those forces, came from a minimum-mode search that tested its curvature and order once but not its ends, and was mostly followed by relaxations across that mode and our own Newton steps along it. HSE06 and PBEsol each moved the atoms again, without strain. Each method has its own lattice and elastic constants, and its cutoff's middle is 570 eV in r²SCAN, 510 eV in HSE06 and 510 eV in PBEsol. Each relaxed cell was searched for lower electronic states, with an open shell's net spin held. A strained one starts from the unstrained structure and magnetic order, so another form may come lower under strain. Dipoles come from the stress less the perfect supercell's, averaged over the defect's own symmetry. Charged formation energies have Kumagai and Oba's correction, with r²SCAN's static permittivity and its slope in the strain. Their dipoles take the band edge's own slope, in place of the program's estimated offset. A barrier is a plain difference of energies.", "known_error": "This kind missed its check against measurements. The main methods missed five measured migration volumes, all small, by 93% of their mean size on average. Only one was in a host with a gap, germanium, where r²SCAN has the right sign but over twice the size. No saddle's anisotropy was checked. A migration volume can depend on the supercell's size, mostly in oxides and Ge. In r²SCAN a larger supercell changed 13 of 77 migration volumes by over 10% and 0.5 Å³, with a median of 19% among those. Ten of them were among the 32 in oxides, and two among the five in Ge.", "definitions": "Strain and stress are positive in tension. The conventional cell's a lies along x and its b in the plane of x and y, and tensors are listed as xx, yy, zz, yz, xz and xy. The elastic dipole is minus the formation energy's slope in the strain, with the atoms' chemical potentials fixed. The relaxation volume is that energy's slope in the pressure, where 1 Å³ is 6.24 meV/GPa. It's the crystal's change of volume at a fixed number of sites. An atom's listed neighbours are only its nearest, and may leave out bonds that are over about a tenth longer. A charged defect's values depend on where its electrons go, and have the Fermi level tied to the valence band's top unless they name the conduction band. Where a strain splits either edge, dipoles and slopes take its mean. The barrier is the saddle's energy over the lowest form's, which needn't lie beside it, and leaves out the defect's formation. The migration dipole is the saddle's less the mean over the lowest form's orientations, and a positive migration volume means that pressure raises the barrier. Under biaxial strain the crystal is a film on the named plane with a free face, and under uniaxial stress a bar along the named direction with free sides, both by linear elasticity. Planes or directions that are alike in r²SCAN are listed apart where another method tells them apart. They may be alike only by chance. Otherwise that method's state has less symmetry, or a slight distortion was averaged away in r²SCAN, and then which of them is singled out is arbitrary. Slopes are for the printed orientation under each equivalent plane or direction. The series takes at each sign the one that lowers the energy most, as if the defect could turn, and does so for the form and the saddle separately, so it gives the easiest copy of this hop, which needn't be enough for long-range travel. The barrier's slopes hold only while a strain splits the lowest form's orientations by less than kT.", "notes": ["This charge needn't be the stable one at a given Fermi level.", "Without strain, one such path runs only within one plane, or any equivalent one, and the search found none as low that spreads further.", "All the methods share a supercell and k-point that needn't have the host's symmetry. Where an unpaired electron has nearly equal orbitals to choose from, that can pick one or turn the dipole."], "host_crystal": {"space_group": "P6_3mc", "a_b_c_Å": {"r²SCAN": [3.184, 3.184, 5.184], "HSE06": [3.185, 3.185, 5.178], "PBEsol": [3.183, 3.183, 5.185]}, "volume_per_atom_Å3": {"r²SCAN": 11.38, "HSE06": 11.37, "PBEsol": 11.37}, "bulk_modulus_GPa": {"r²SCAN": 196, "HSE06": 199, "PBEsol": 189}, "elastic_constants_in_r²SCAN_GPa": {"C11": 362, "C12": 133, "C13": 94, "C33": 400, "C44": 98, "C66": 115}, "band_gap_eV": {"r²SCAN": 2.37, "HSE06": 3.22, "PBEsol": 1.89}, "gap_under_pressure_meV_per_GPa": {"r²SCAN": 35.7, "HSE06": 38.6, "PBEsol": 34.9}}, "lowest_form": {"charge": 2, "net_spin_μB": 3, "structure_in_r²SCAN": {"point_group_within_0.04_Å": "3m", "in_words": "One Co lies between the sites, with 3 N at 2.03 Å, 3 Ga at 2.32 to 2.33 Å and 3 Ga at 2.56 to 2.57 Å. The largest moments, in μB, are 2.33 on Co and 0.10 on N.", "nearest_atoms_Å": ["Co 0.00 0.00 0.00", "N -1.57 -0.90 0.93", "N 1.57 -0.90 0.93", "N 0.00 1.81 0.93", "Ga 1.75 -1.00 -1.16", "Ga 0.00 2.02 -1.16", "Ga -1.75 -1.00 -1.16", "Ga 0.00 -1.94 1.66", "Ga -1.69 0.97 1.66", "Ga 1.69 0.98 1.67"]}, "Bader_charges_and_volumes_in_r²SCAN": "Co +0.96 e and 8.4 Å³; the perfect host's Ga +1.67 e and 9.2 Å³; the perfect host's N -1.67 e and 13.6 Å³", "elastic_dipole_eV": {"r²SCAN": [17.4, 17.4, 9.3, 0.0, 0.0, 0.0], "HSE06": [16.8, 16.8, 8.2, 0.0, 0.0, 0.0], "PBEsol": [16.8, 16.4, 8.9, -0.2, 0.3, -0.3]}, "relaxation_volume_Å3": {"r²SCAN": 12.0, "HSE06": 11.2, "PBEsol": 11.9}, "relaxation_volume_with_the_Fermi_level_at_the_conduction_band_Å3": {"r²SCAN": 23.4, "HSE06": 23.6, "PBEsol": 23.1}}, "saddle": {"charge": 2, "net_spin_μB": 3, "structure_in_r²SCAN": {"point_group_within_0.04_Å": "m", "in_words": "One Co lies between the sites, with 1 N at 1.82 Å, 3 N at 2.00 to 2.13 Å, 1 Ga at 2.19 Å, 1 Ga at 2.35 Å and 2 Ga at 2.55 to 2.56 Å. One Ga lies between the sites, with 1 N at 1.81 Å, 2 N at 1.97 Å and 1 Co at 2.19 Å. A site of Ga, which in the perfect crystal has 4 neighbours at a mean 1.95 Å, is empty, with 2 N at 1.93 Å and 2 N at 2.22 to 2.25 Å from its middle. The host's other largest moves are Ga by 0.35 Å and N by 0.31 Å. The largest moments, in μB, are 2.22 on Co, 0.20 on N and 0.11 on N.", "nearest_atoms_Å": ["Ga -0.59 0.34 0.81", "Co 0.45 -0.26 -1.03", "N 0.08 -0.05 2.44", "N 1.97 -1.14 -0.57", "N 0.09 1.74 -0.40", "N -1.46 -0.94 -0.40", "N 0.16 -0.10 -3.00", "Ga 1.98 -1.14 -2.58", "Ga 0.13 1.83 -2.46", "Ga -1.53 -1.03 -2.46"]}, "Bader_charges_and_volumes_in_r²SCAN": "Co +0.89 e and 10.0 Å³; Ga +1.50 e and 9.4 Å³", "elastic_dipole_eV": {"r²SCAN": [21.6, 18.4, 18.4, 1.6, -2.7, -2.8], "HSE06": [21.7, 18.8, 18.1, 1.3, -2.7, -3.3], "PBEsol": [19.9, 17.1, 18.2, 1.6, -2.8, -2.4]}, "relaxation_volume_Å3": {"r²SCAN": 15.9, "HSE06": 15.8, "PBEsol": 15.6}, "relaxation_volume_with_the_Fermi_level_at_the_conduction_band_Å3": {"r²SCAN": 27.3, "HSE06": 28.1, "PBEsol": 26.8}}, "hop": {"largest_moves_between_its_ends": "Co by (1.6, 2.8, 0.0) Å", "barrier_eV": {"r²SCAN": 1.19, "HSE06": 1.32, "PBEsol": 1.0}, "migration_dipole_eV": {"r²SCAN": [4.2, 1.0, 9.1, 1.6, -2.7, -2.8], "HSE06": [4.9, 2.0, 9.9, 1.3, -2.7, -3.3], "PBEsol": [3.3, 0.6, 9.3, 1.6, -2.8, -2.4]}, "migration_volume_Å3": {"r²SCAN": 3.9, "HSE06": 4.5, "PBEsol": 3.7}, "slopes_of_the_barrier": {"meV_per_%_of_biaxial_strain": {"(0 0 1)": {"r²SCAN": -10, "HSE06": -22, "PBEsol": 7}}, "meV_per_%_of_strain_under_uniaxial_stress": {"[1 0 0]": {"r²SCAN": -25, "HSE06": -27, "PBEsol": -16}, "[1 1 0]": {"r²SCAN": 40, "HSE06": 40, "PBEsol": 38}, "[0 1 0]": {"r²SCAN": -25, "HSE06": -36, "PBEsol": -16}}}, "classical_rates_with_an_assumed_prefactor_of_1e13_per_s": {"at_400_°C": {"log10_of_hops_per_s": {"r²SCAN": 4.1, "HSE06": 3.1, "PBEsol": 5.5}, "factor_at_1_GPa_of_pressure": {"r²SCAN": 0.66, "HSE06": 0.61, "PBEsol": 0.67}, "range_of_the_methods_in_decades": 2.4}, "at_1000_°C": {"log10_of_hops_per_s": {"r²SCAN": 8.3, "HSE06": 7.8, "PBEsol": 9.0}, "factor_at_1_GPa_of_pressure": {"r²SCAN": 0.8, "HSE06": 0.77, "PBEsol": 0.81}, "range_of_the_methods_in_decades": 1.3}}}, "agreement_of_the_methods": "Each of the defect's volumes and slopes has 3 methods. Of the 9 that aren't close to zero, they differ on the sign of 1 (the biaxial slope for the barrier on (0 0 1)), and their range is a median 6% of the largest size.", "series_in_r²SCAN": {"hydrostatic_pressure": {"volume_change_%": [-1.5, 0.0, 1.5], "pressure_GPa": [3.05, 0.0, -2.84], "lowest_form": {"mean_distance_from_Co_to_its_3_nearest_N_Å": [2.029, 2.033, 2.035]}, "saddle": {"mean_distance_from_Co_to_its_2_nearest_N_Å": [1.907, 1.908, 1.91]}, "barrier_eV": [1.266, 1.195, 1.123]}, "biaxial_strain_on_(0 0 1)": {"strain_%": [-2.0, -1.0, 0.0, 1.0, 2.0], "stress_GPa": [-9.67, -4.67, 0.0, 4.32, 8.31], "volume_change_per_unit_strain": 1.53, "lowest_form": {"mean_distance_from_Co_to_its_3_nearest_N_Å": [2.002, 2.018, 2.033, 2.047, 2.064]}, "saddle": {"mean_distance_from_Co_to_its_2_nearest_N_Å": [1.905, 1.907, 1.908, 1.908, 1.905]}, "barrier_eV": [1.194, 1.199, 1.195, 1.18, 1.154]}, "uniaxial_stress_along_[1 0 0]_unless_another_is_named": {"strain_%": [-1.0, 0.0, 1.0], "stress_GPa": [-3.1, 0.0, 2.98], "volume_change_per_unit_strain": 0.52, "lowest_form": {"mean_distance_from_Co_to_its_3_nearest_N_Å": [2.027, 2.033, 2.037]}, "saddle": {"direction": ["[1 1 0]", null, "[1 0 0]"], "mean_distance_from_Co_to_its_2_nearest_N_Å": [1.91, 1.908, 1.909]}, "barrier_eV": [1.155, 1.195, 1.169]}}, "run_times": ["r²SCAN relaxation and search for lower states of the perfect supercell, in the DFT code (156 atoms): 181 s on 8 vCPUs (AMD EPYC).", "r²SCAN relaxation and search for lower states, in the DFT code (157 atoms): 734 s on 8 vCPUs (Intel Xeon).", "r²SCAN relaxations and searches for lower states under strain of the perfect supercell, in the DFT code, 4 runs (156 atoms): 207 to 513 s each on 8 vCPUs (AMD EPYC).", "r²SCAN relaxations and searches for lower states under strain, in the DFT code (157 atoms): 2,567 s on 8 vCPUs (Intel Xeon).", "r²SCAN saddle search and search for lower states, in the DFT code (157 atoms): 3,413 s on 8 vCPUs (Intel Xeon).", "r²SCAN saddle searches and searches for lower states under strain, in the DFT code (157 atoms): 2,532 s on 8 vCPUs (AMD EPYC).", "HSE06 relaxation and search for lower states of the perfect supercell, in the DFT code (156 atoms): 30 s on one H200.", "HSE06 relaxation and search for lower states, in the DFT code (157 atoms): 35 s on one H200.", "HSE06 saddle search and search for lower states, in the DFT code (157 atoms): 184 s on one H200.", "PBEsol relaxation and search for lower states of the perfect supercell, in the DFT code (156 atoms): 77 s on 8 vCPUs (AMD EPYC).", "PBEsol relaxation and search for lower states, in the DFT code (157 atoms): 313 s on 8 vCPUs (AMD EPYC).", "PBEsol saddle search and search for lower states, in the DFT code (157 atoms): 204 s on 8 vCPUs (AMD EPYC)."]}